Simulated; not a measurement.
{"title": "Selective deposition: Hf(NMe₂)₄ [tetrakis(dimethylamido)hafnium] on a layer of the inhibitor phenol on bare Ru(0001)", "layer": {"each_molecule_binds_by": "phenol → C₆H₅O* + ½ H₂", "molecules_in_the_full_cell": 4, "molecules_per_nm2": 2.5, "note": "The layer is taken as given here, whether or not it would form and last at a process's temperature."}, "notation": "A star marks what is bound to the surface, and an inhibitor's group is written as its formula in square brackets.", "series": [{"series": "Selective deposition: Hf(NMe₂)₄ [tetrakis(dimethylamido)hafnium] on a layer of phenol on each surface", "what_changes": "the surface"}, {"series": "Selective deposition: each precursor on a layer of phenol on bare Ru(0001)", "what_changes": "the precursor"}, {"series": "Selective deposition: Hf(NMe₂)₄ [tetrakis(dimethylamido)hafnium] on a layer of each inhibitor on bare Ru(0001)", "what_changes": "the inhibitor"}], "method": {"slab": "The slab was cut from the bulk crystal, with 4 atomic layers. The lowest 2 are held at the bulk's places. Its pattern was then repeated in a wider cell. Learned potentials proposed the layer's packing. For this record DFT relaxed all but the 50 held atoms of the slab's 148 (Ru₁₀₀C₂₄H₂₀O₄), in a periodic cell of 13.49 by 13.49 Å at 120° (1.57 nm²) that is 30 Å high. Those atoms and that height are the full layer's.", "dft": "Plane-wave PAW DFT, with a cutoff of 540 eV (around which the plane waves fade out), a 2×2 mesh of k-points shifted from Γ by 0.5 and 0.5 of a step, Gaussian smearing of 0.2 eV and a dipole correction. Each gas is one molecule in a box, at the same cutoff. Structures were converged on r²SCAN+rVV10's own forces, to 0.05 eV/Å, or at worst 0.1, unless a doubt says otherwise, by our optimiser, in which a learned potential only chooses the next point. Each energy is then a single point with a search for lower electronic states, magnetic ones included. The values in optB88-vdW and rev-vdW-DF2 are such single points on r²SCAN+rVV10's structures, and not those methods' own minima or saddles.", "search": "The structures were proposed by the potential PET-MAD (PET-MAD-S 1.6, learned from r²SCAN without spin), with D3(BJ) added. For binding, the whole precursor was dropped on the layer from up to 30 starts, and the lowest were briefly annealed with the layer. A reaction's own start counts as bound too, unless the potential's way in to it has a hump that would hinder it. A lower start behind such a hump is noted, or listed as a reaction if it binds by over 1.8 eV. Each search's energies count from the lowest, in DFT, of a few forms of the layer alone, among them any lower one that it had itself made. These reactions were searched, unless a note says otherwise: the sort that is fastest on the clean face and up to two others, at the roomiest places that the layer leaves, and the likeliest of a few sorts of attack on the inhibitor. For each, the precursor was lowered into the layer from up to 30 starts, held with its bonds half made, and annealed. The lowest structures were climbed to saddles, or scanned along those bonds. Where the top was low, the precursor was also drawn back out by stages, to look for a higher point on its way in. DFT then converged the best path's top and its products, but didn't follow the path between them. A saddle has a negative curvature in DFT along the reacting bonds, and may have soft unstable motions besides. Where none was reached, the top is a structure that springs held, without the springs' energy, which can lie above or below the true saddle. Where the way in has a top too, the values are for the one whose free energy at 500 K is estimated to be higher, and each rate takes whichever is higher by its own method and temperature. A second learned potential also annealed some of the best structures, and its structure is used where DFT found that clearly lower. A lower pose or path, or another reaction altogether, may exist.", "states": "All of these are r²SCAN+rVV10's, unless a key names another method. An atom's number is its place in the cell, and a bonded neighbour is any atom within about 1.3 times the sum of the covalent radii, which at a saddle can be a mere contact. Energies count from the surface before the step, with any arriving gas far away. The dipole is the whole cell's, and is positive where its positive end is on top. The room above a site is the mean distance to the inhibitors' nearest heavy atom from points 1.5, 3 and 4.5 Å above it, each counted up to 6 Å. Positions are those of the precursor and the atoms that hold it, with the vacuum along +z.", "rates": "Rates are by transition-state theory, from each named method's energies on r²SCAN+rVV10's structures, with a value for each temperature. The spread is the range of the methods' logarithms. rev-vdW-DF2 and optB88-vdW are close kin, so their agreement shows little. Gases are ideal, with their translation, rigid rotation, symmetry number and spin. Estimated vibrations come from a rule of ours, which turns a gas's rigid motions into soft vibrations and is fitted to calculated ones, so their prefactors are only typical ones. On 919 calculated states, most of them outside that fit, it misses the free energy's thermal part by 12% on average (about 13-fold in a rate at 280 °C), and by far more with bulky ligands, so it's shifted to match a like calculated state where there is one. For a bulky precursor that is bonded or reacting on an insulator's layer, that shift instead comes from fits of ours to how tightly its structure is held, made on about 4,000 calculated states. With each face left out in turn, they miss those states' thermal part by 5% on average (about threefold in a rate at 250 °C). They're less sure in the most crowded states, and at a top that is no saddle. On a conductor's layer the same fits are used, and are less sure, since they were made on insulators. They're corrected there by half of their mean miss on the clean face, for that precursor or else for others. Every site is taken to cover 0.2 nm², to match the calculated one, to ignore its neighbours and to trap each molecule that strikes it while it's empty. Desorption follows from that by detailed balance. “At once” marks a constant over kT/h, about 10¹³ s⁻¹, where this theory fails and no spread is given. A reaction's rate is how fast an unreacted site is converted for good, if that were its only reaction. A product can fall back until its by-product leaves, or until a further step uses it up, which is assumed to take a second. Only the time that a site spends unreacted is counted, so a rate can exceed that step's. An H atom that splits off an arriving molecule on a metal is assumed not to return. The rate includes the wait for a molecule, so it can't exceed the collisions, and methods that all reach that limit may still differ on the barrier. Tunnelling, other conformers and a weakly bound molecule's free gliding are left out, so the spread isn't the whole error. These are single steps on an ideal face, and not rates of growth."}, "known_errors": ["This method's transition states missed our check against measurements: r²SCAN+rVV10 put 18 of 19, mostly of small molecules on silicon and metals, lower against the gas than experiments do, and was off by 0.38 eV on average (76% of their mean size, or 3.7 decades in a rate at 250 °C), and rev-vdW-DF2 by 0.30 eV (59%). A second check judged r²SCAN+rVV10's mean errors by pass marks that we fixed beforehand. Its measurements are mostly of small molecules, and its desorptions mostly of weakly bound ones, near 200 K. The 55 free-energy barriers to desorption from metals were 22% off, mostly too high, which passes, but is no better than guessing one value for all (rev-vdW-DF2 was 30% off, mostly too low, and misses). Without Au and Ag r²SCAN+rVV10's error is 32%, which would miss. The 31 on bare oxides and graphite were 18% off, which passes (rev-vdW-DF2 was 29% off, and misses). The 20 prefactors of desorption were 1.5 decades off, mostly too high, which only just passes, but is no better than guessing one value for all. The 16 free-energy barriers to a first reaction on metals were 26% off, mostly too low, which misses (rev-vdW-DF2 was 26% off, mostly too low, and misses). The 14 free-energy barriers to a layer's decomposition on metals were 51% off, mostly too high, which misses, and is no better than guessing one value for all (rev-vdW-DF2 was 50% off, and misses). The worst was four times too high, in a perfect layer that left its fragments no free site, and 3 more layers gave no value. The 10 chances that a precursor reacts at a collision were 4.2 decades off, too high in 8, which misses, and is no better than guessing one value for all (rev-vdW-DF2 was 4.0 decades off, too high in 8, and misses). About half of those references are our estimates from the dose that saturates a face, whereas the calculation is for its best site. The 12 chances that H₂ or CH₄ reacts at a collision with a metal were 1.6 decades off, too high in 12, which passes (rev-vdW-DF2 was 1.0 decades off, too high in 10, and passes). The 43 full layers' densities were 27% off, which misses. On metals the outcome was right for 42 of 43 molecules that react on heating, and 18 of 27 that leave whole, which misses. Another 5 of its slowest cases hadn't ended. No rate was checked for a precursor of Mo, Ru or Hf, on a native oxide, or for any precursor on a layer.", "The layer is one packing in a small periodic cell, on an ideal slab, and a missing molecule repeats in every cell. A real layer has a range of gaps, and boundaries and dirt, and can spread aside to make room. A co-reactant can also change it, as by hydrolysing a silane's remaining ligands. So these numbers don't say whether a real film grows. No barrier in a layer has been checked against a measurement.", "Forty cases on layers were searched again, from another seed and with twice the effort. In r²SCAN+rVV10, 76 bound states moved by 0.06 eV on average (5% of the binding), and three were lower by 0.2 to 0.9 eV. 126 reactions' tops moved by 0.15 eV (13% of their mean distance from the gas's level): 12 were lower by 0.2 to 1.3 eV, and 14 higher by 0.2 to 1.0. So the fastest rate at 250 °C moved over a hundredfold on 17 of 75 faces. Both searches share their potentials and their rules for sites, and can miss the same path.", "Outside the rates, energies are electronic ones, extrapolated to no smearing, with no zero-point, thermal or entropy terms and no spin–orbit coupling. They hold for this slab and coverage, and the slab's size wasn't varied for this case.", "These are calculated steps on ideal slabs, and no forecast of whether or where a film grows, even where the methods agree. A rule that we built on such steps called 22 of 50 published cases of selective deposition rightly (44%), where always saying “no selectivity” gets 25."], "on_the_full_layer": {"the_layer_alone": {"room_above_the_roomiest_site_Å": 2.9, "work_function_eV": 3.78, "dipole_e_Å": 1.14}, "binding": {"value": {"quantity": "adsorption energy of the whole precursor, which is negative where it binds", "eV": {"r²SCAN+rVV10": -0.93, "optB88-vdW": -1.03, "rev-vdW-DF2": -0.75}, "agreement": "The slab's 3 methods with dispersion agree on the sign, and span 0.28 eV, or 30% of r²SCAN+rVV10's value."}, "held_by": "no bond or hydrogen bond, going by distances", "shortest_distances_Å": {"its H to an inhibitor's H": 2.02}, "height_of_its_Hf_above_the_undisturbed_layer's_highest_heavy_atom_Å": 4.1, "bader_charge_of_the_bound_molecule_e": 0.03}, "reactions": [{"sort": "scission of one of its C–H bonds", "equation": "Hf(NMe₂)₄ → C₈H₂₃HfN₄* + H*, by C–H scission", "outcome": "DFT converged a saddle, which in the learned potential leads from the whole precursor to the products. On the way in between the inhibitors, the potential found no hump that lay above both its own top of the reaction and a level 1.1 eV under the gas.", "values": [{"quantity": "energy of the saddle, from the layer and the gas apart", "eV": {"r²SCAN+rVV10": -0.03, "optB88-vdW": -0.08, "rev-vdW-DF2": 0.18}, "agreement": "The slab's 3 methods with dispersion disagree on the sign, and span 0.26 eV."}, {"quantity": "barrier, from the bound precursor to the saddle", "eV": {"r²SCAN+rVV10": 0.9, "optB88-vdW": 0.95, "rev-vdW-DF2": 0.93}, "agreement": "The slab's 3 methods with dispersion span 0.05 eV, or 6% of r²SCAN+rVV10's value."}, {"quantity": "that top less the same reaction's on the clean face, each from its own reactants apart, in its own cell and at its own best site, which needn't be the same one", "eV": {"r²SCAN+rVV10": 3.55, "optB88-vdW": 2.65, "rev-vdW-DF2": 3.01}, "agreement": "The slab's 3 methods with dispersion agree on the sign, and span 0.90 eV, or 25% of r²SCAN+rVV10's value."}, {"quantity": "reaction energy with all the products on the surface, from the layer and the gas apart", "eV": {"r²SCAN+rVV10": -0.77, "optB88-vdW": -0.9, "rev-vdW-DF2": -0.62}, "agreement": "The slab's 3 methods with dispersion agree on the sign, and span 0.28 eV, or 36% of r²SCAN+rVV10's value."}], "states": [{"state": "the reaction's top", "energy_eV": -0.03, "lengths_Å": {"C150–H153": 1.51, "H153–Ru94": 1.9, "C150–Ru94": 3.38}, "height_of_its_Hf_above_the_undisturbed_layer's_highest_heavy_atom_Å": 2.8, "bonded_neighbours_Å": {"Ru94": "H153 1.90, 9 Ru at 2.59 to 2.71", "C150": "H154 1.08, H155 1.10, N151 1.33", "H153": "Ru94 1.90"}, "bader_charges_e": {"Ru94": 0.02, "C150": 0.58, "H153": -0.14}, "work_function_eV": 3.65, "dipole_e_Å": 1.26}, {"state": "the products on the surface", "energy_eV": -0.77, "lengths_Å": {"C150–H153": 3.35, "H153–Ru94": 1.85, "C150–Ru94": 4.09}, "height_of_its_Hf_above_the_undisturbed_layer's_highest_heavy_atom_Å": 3.0, "bonded_neighbours_Å": {"Ru94": "H153 1.85, 9 Ru at 2.55 to 2.72", "C150": "H154 1.09, H155 1.09, N151 1.27", "H153": "Ru99 1.84, Ru94 1.85, Ru98 1.97"}, "bader_charges_e": {"Ru94": 0.03, "C150": 0.75, "H153": -0.3}, "work_function_eV": 3.11, "dipole_e_Å": 1.74}], "positions_Å": {"the reaction's top": "Ru94 -0.05 7.77 12.36; O113 -0.87 10.58 15.20; Hf149 -0.96 10.33 17.30; C150 -0.11 7.67 15.73; N151 -1.01 8.14 16.60; C152 -1.89 7.18 17.24; H153 -0.33 7.75 14.24; H154 0.76 8.29 15.62; H155 0.09 6.59 15.74; H156 -1.60 6.14 17.02; H157 -2.93 7.32 16.94; H158 -1.85 7.33 18.32; C159 -1.99 13.27 17.90; N160 -0.86 12.39 17.64; C161 0.37 13.15 17.70; H162 -2.03 14.10 17.18; H163 -2.93 12.73 17.85; H164 -1.92 13.73 18.90; H165 1.23 12.50 17.51; H166 0.51 13.60 18.69; H167 0.40 13.97 16.97; C168 -3.95 10.05 17.45; N169 -2.74 10.12 18.25; C170 -3.02 10.17 19.66; H171 -3.70 10.04 16.39; H172 -4.61 10.91 17.63; H173 -4.53 9.14 17.65; H174 -2.09 10.22 20.23; H175 -3.63 11.05 19.93; H176 -3.57 9.28 20.00; C177 0.81 10.63 19.77; N178 0.65 9.93 18.50; C179 1.77 9.04 18.30; H180 1.76 11.19 19.80; H181 0.00 11.35 19.92; H182 0.81 9.93 20.61; H183 1.68 8.50 17.36; H184 2.72 9.59 18.28; H185 1.84 8.29 19.10"}}, {"sort": "scission of its Hf–NMe₂ bond", "equation": "Hf(NMe₂)₄ → Hf(NMe₂)₃* + NMe₂*"}, {"sort": "an attack at the O that anchors the inhibitor, with a ligand going to the face's Ru", "equation": "[C₆H₅O]* + Hf(NMe₂)₄ → NMe₂* + [C₆H₅O]Hf(NMe₂)₃*", "outcome": "DFT converged a saddle. On the way in between the inhibitors, the potential found no hump that lay above both its own top of the reaction and a level 1.1 eV under the gas.", "doubts": ["Some of these results are doubtful; see the notes after them."], "values": [{"quantity": "energy of the saddle, from the layer and the gas apart", "eV": {"r²SCAN+rVV10": 0.65, "optB88-vdW": 0.29, "rev-vdW-DF2": 0.89}, "agreement": "The slab's 3 methods with dispersion agree on the sign, and span 0.60 eV, or 92% of r²SCAN+rVV10's value."}, {"quantity": "barrier, from the bound precursor to the saddle", "eV": {"r²SCAN+rVV10": 1.58, "optB88-vdW": 1.32, "rev-vdW-DF2": 1.64}, "agreement": "The slab's 3 methods with dispersion span 0.32 eV, or 20% of r²SCAN+rVV10's value."}, {"quantity": "reaction energy with all the products on the surface, from the layer and the gas apart", "eV": {"r²SCAN+rVV10": -0.88, "optB88-vdW": -1.21, "rev-vdW-DF2": -0.6}, "agreement": "The slab's 3 methods with dispersion agree on the sign, and span 0.61 eV, or 69% of r²SCAN+rVV10's value."}], "states": [{"state": "the reaction's top", "energy_eV": 0.65, "lengths_Å": {"Hf149–O101": 2.12, "Hf149–N151": 3.15, "N151–Ru89": 2.1}, "height_of_its_Hf_above_the_undisturbed_layer's_highest_heavy_atom_Å": 2.2, "bonded_neighbours_Å": {"Ru89": "N151 2.10, 9 Ru at 2.64 to 2.73", "O101": "C102 1.36, Hf149 2.12, Ru88 2.34", "Hf149": "N160 2.03, N169 2.04, N178 2.04, O101 2.12, C102 2.80", "N151": "C152 1.42, C150 1.44, Ru89 2.10"}, "bader_charges_e": {"Ru89": 0.21, "O101": -1.23, "Hf149": 2.44, "N151": -1.08}, "work_function_eV": 3.37, "dipole_e_Å": 1.51}, {"state": "the products on the surface", "energy_eV": -0.88, "lengths_Å": {"Hf149–O101": 2.19, "Hf149–N151": 7.87, "N151–Ru89": 4.43}, "height_of_its_Hf_above_the_undisturbed_layer's_highest_heavy_atom_Å": 1.9, "bonded_neighbours_Å": {"Ru89": "O125 2.14, 9 Ru at 2.56 to 2.75", "O101": "C102 1.34, Hf149 2.19", "Hf149": "N178 2.04, N169 2.05, N160 2.06, O101 2.19, O137 2.27, C102 2.86", "N151": "C150 1.46, C152 1.46, Ru76 2.13, Ru85 2.18"}, "bader_charges_e": {"Ru89": 0.19, "O101": -1.24, "Hf149": 2.49, "N151": -1.05}, "work_function_eV": 3.61, "dipole_e_Å": 1.29}], "notes_on_the_results": {"doubts": ["Its saddle wasn't followed down to the reactants and the products.", "Its product is a lower form that another search met, perhaps at another place, and no path to that form was searched."]}}], "rates": {"celsius": [150, 250, 350], "gas_pressure_Pa": 10, "log10_collisions_with_a_site_per_second": [4.1, 4.1, 4.0], "the_whole_molecule": {"vibrations": "estimated", "entropy_of_adsorption_J_per_mol_K_at_250_C_and_1_bar": -215, "desorption": {"log10_prefactor_per_second_at_250_C": 19.1, "arrhenius_activation_energy_eV_at_250_C": {"r²SCAN+rVV10": 0.82, "rev-vdW-DF2": 0.64, "optB88-vdW": 0.91}, "log10_rate_constant_per_second": {"r²SCAN+rVV10": [9.4, 11.2, 12.5], "rev-vdW-DF2": [11.5, 13.0, "at once"], "optB88-vdW": [8.2, 10.3, 11.7], "spread": [3.3, 2.7, null]}}, "log10_share_of_sites_taken_if_it_did_not_react": {"r²SCAN+rVV10": [-5.2, -7.1, -8.4], "rev-vdW-DF2": [-7.3, -8.9, -9.9], "optB88-vdW": [-4.0, -6.2, -7.6], "spread": [3.3, 2.7, 2.3]}}, "reactions": [{"equation": "Hf(NMe₂)₄ → C₈H₂₃HfN₄* + H*, by C–H scission", "note": "By r²SCAN+rVV10 at 150 °C its H could return within a second, so its rate holds only if that H is carried off.", "vibrations": "estimated", "over_its_transition_state_from_the_bound_molecule": {"log10_prefactor_per_second_at_250_C": 10.8, "arrhenius_activation_energy_eV_at_250_C": {"r²SCAN+rVV10": 0.72, "rev-vdW-DF2": 0.74, "optB88-vdW": 0.76}, "log10_rate_constant_per_second": {"r²SCAN+rVV10": [2.2, 3.9, 5.0], "rev-vdW-DF2": [1.9, 3.6, 4.7], "optB88-vdW": [1.7, 3.4, 4.6], "spread": [0.5, 0.5, 0.4]}}, "log10_reverse_rate_constant_per_second": {"r²SCAN+rVV10": [2.6, 4.3, 5.5], "rev-vdW-DF2": [1.9, 3.8, 5.1], "optB88-vdW": [1.6, 3.5, 4.9], "spread": [1.0, 0.8, 0.6]}, "log10_chance_that_a_colliding_molecule_reacts_before_it_leaves": {"r²SCAN+rVV10": [-7.1, -7.4, -7.5], "rev-vdW-DF2": [-9.6, -9.4, -9.2], "optB88-vdW": [-6.5, -6.9, -7.1], "spread": [3.1, 2.5, 2.1]}, "log10_rate_per_site_per_second_if_it_were_the_only_reaction": {"r²SCAN+rVV10": [-3.0, -3.3, -3.5], "rev-vdW-DF2": [-5.4, -5.3, -5.1], "optB88-vdW": [-2.4, -2.8, -3.1], "spread": [3.0, 2.5, 2.0]}}, {"equation": "Hf(NMe₂)₄ → Hf(NMe₂)₃* + NMe₂*"}, {"equation": "[C₆H₅O]* + Hf(NMe₂)₄ → NMe₂* + [C₆H₅O]Hf(NMe₂)₃*, where the inhibitor's group is in square brackets", "note": "By r²SCAN+rVV10 at 350 °C its product mostly falls back, so its rate rests on the assumed further step, and would be higher if that is quicker.", "vibrations": "estimated", "over_its_transition_state_from_the_bound_molecule": {"log10_prefactor_per_second_at_250_C": 9.6, "log10_rate_constant_per_second": {"r²SCAN+rVV10": [-8.1, -4.7, -2.4], "rev-vdW-DF2": [-8.8, -5.3, -2.9], "optB88-vdW": [-5.1, -2.3, -0.4], "spread": [3.7, 3.0, 2.5]}}, "log10_rate_per_site_per_second_if_it_were_the_only_reaction": {"r²SCAN+rVV10": [-13.3, -11.9, -11.4], "rev-vdW-DF2": [-16.2, -14.2, -13.6], "optB88-vdW": [-9.1, -8.5, -8.7], "spread": [7.1, 5.7, 4.9]}}]}}, "on_the_layer_with_one_molecule_missing": {"the_layer_alone": {"room_above_the_roomiest_site_Å": 4.2, "work_function_eV": 3.97, "dipole_e_Å": 1.01}, "binding": {"value": {"quantity": "adsorption energy of the whole precursor, which is negative where it binds", "eV": {"r²SCAN+rVV10": -1.14, "optB88-vdW": -1.2, "rev-vdW-DF2": -0.91}, "agreement": "The slab's 3 methods with dispersion agree on the sign, and span 0.29 eV, or 25% of r²SCAN+rVV10's value."}, "held_by": "no bond or hydrogen bond, going by distances", "shortest_distances_Å": {"its H to the face's Ru": 2.71}, "height_of_its_Hf_above_the_undisturbed_layer's_highest_heavy_atom_Å": 3.1, "bader_charge_of_the_bound_molecule_e": 0.0}, "reactions": [{"sort": "scission of one of its C–H bonds", "equation": "Hf(NMe₂)₄ → C₈H₂₃HfN₄* + H*, by C–H scission", "outcome": "DFT converged a saddle. On the way in between the inhibitors, the potential found no hump that lay above both its own top of the reaction and a level 1.1 eV under the gas.", "doubts": ["Some of these results are doubtful; see the notes after them."], "values": [{"quantity": "energy of the saddle, from the layer and the gas apart", "eV": {"r²SCAN+rVV10": -0.54, "optB88-vdW": -0.47, "rev-vdW-DF2": -0.31}, "agreement": "The slab's 3 methods with dispersion agree on the sign, and span 0.23 eV, or 43% of r²SCAN+rVV10's value."}, {"quantity": "barrier, from the bound precursor to the saddle", "eV": {"r²SCAN+rVV10": 0.59, "optB88-vdW": 0.73, "rev-vdW-DF2": 0.6}, "agreement": "The slab's 3 methods with dispersion span 0.14 eV, or 24% of r²SCAN+rVV10's value."}, {"quantity": "that top less the same reaction's on the clean face, each from its own reactants apart, in its own cell and at its own best site, which needn't be the same one", "eV": {"r²SCAN+rVV10": 3.03, "optB88-vdW": 2.25, "rev-vdW-DF2": 2.52}, "agreement": "The slab's 3 methods with dispersion agree on the sign, and span 0.78 eV, or 26% of r²SCAN+rVV10's value."}, {"quantity": "reaction energy with all the products on the surface, from the layer and the gas apart", "eV": {"r²SCAN+rVV10": -1.47, "optB88-vdW": -1.05, "rev-vdW-DF2": -0.96}, "agreement": "The slab's 3 methods with dispersion agree on the sign, and span 0.51 eV, or 35% of r²SCAN+rVV10's value."}], "states": [{"state": "the reaction's top", "energy_eV": -0.54, "lengths_Å": {"C138–H141": 1.63, "H141–Ru85": 1.73, "C138–Ru85": 2.47}, "height_of_its_Hf_above_the_undisturbed_layer's_highest_heavy_atom_Å": 3.0, "bonded_neighbours_Å": {"Ru85": "H141 1.73, C138 2.47, 9 Ru at 2.63 to 2.72", "C138": "H143 1.09, H142 1.10, N139 1.39, Ru85 2.47", "H141": "Ru85 1.73"}, "bader_charges_e": {"Ru85": 0.05, "C138": 0.34, "H141": -0.12}, "work_function_eV": 3.33, "dipole_e_Å": 1.56}, {"state": "the products on the surface", "energy_eV": -1.47, "lengths_Å": {"C138–H141": 3.21, "H141–Ru85": 1.9, "C138–Ru85": 2.57}, "height_of_its_Hf_above_the_undisturbed_layer's_highest_heavy_atom_Å": 1.7, "bonded_neighbours_Å": {"Ru85": "H141 1.90, 9 Ru at 2.57 to 2.75", "C138": "H142 1.10, H143 1.13, N139 1.47, Ru81 2.16, Hf137 2.71", "H141": "Ru80 1.88, Ru84 1.88, Ru85 1.90"}, "bader_charges_e": {"Ru85": 0.1, "C138": 0.04, "H141": -0.3}, "work_function_eV": 3.38, "dipole_e_Å": 1.51}], "positions_Å": {"the reaction's top": "Ru85 0.00 3.09 12.39; Hf137 1.15 1.62 17.46; C138 0.27 3.08 14.84; N139 0.13 1.98 15.67; C140 -1.05 1.18 15.43; H141 1.11 2.51 13.57; H142 -0.65 3.65 14.66; H143 1.10 3.74 15.11; H144 -1.97 1.78 15.37; H145 -1.16 0.41 16.20; H146 -0.95 0.63 14.45; C147 0.90 -1.05 19.11; N148 1.16 -0.37 17.86; C149 1.42 -1.30 16.78; H150 1.76 -1.66 19.42; H151 0.69 -0.33 19.90; H152 0.04 -1.73 19.03; H153 0.60 -2.03 16.69; H154 2.34 -1.87 16.94; H155 1.50 -0.78 15.82; C156 4.32 1.77 17.77; N157 3.03 2.35 17.52; C158 3.08 3.80 17.39; H159 5.04 2.02 16.98; H160 4.24 0.68 17.83; H161 4.74 2.13 18.72; H162 2.07 4.22 17.28; H163 3.51 4.27 18.29; H164 3.66 4.13 16.52; C165 -1.27 2.37 19.06; N166 0.17 2.50 19.00; C167 0.69 3.34 20.06; H168 -1.60 1.92 20.01; H169 -1.77 3.35 18.97; H170 -1.65 1.74 18.25; H171 0.27 4.35 20.01; H172 0.43 2.93 21.05; H173 1.77 3.41 19.99"}, "notes_on_the_results": {"doubts": ["Its saddle wasn't followed down to the reactants and the products."]}}, {"sort": "scission of its Hf–NMe₂ bond", "equation": "Hf(NMe₂)₄ → Hf(NMe₂)₃* + NMe₂*", "outcome": "DFT converged a saddle, which in the learned potential leads from the whole precursor to the products.", "doubts": ["Some of these results are doubtful; see the notes after them."], "values": [{"quantity": "energy of the saddle, from the layer and the gas apart", "eV": {"r²SCAN+rVV10": -0.41, "optB88-vdW": -0.17, "rev-vdW-DF2": 0.02}, "agreement": "The slab's 3 methods with dispersion lie on both sides of zero, and span 0.43 eV, or 105% of r²SCAN+rVV10's value."}, {"quantity": "barrier, from the bound precursor to the saddle", "eV": {"r²SCAN+rVV10": 0.73, "optB88-vdW": 1.03, "rev-vdW-DF2": 0.93}, "agreement": "The slab's 3 methods with dispersion span 0.30 eV, or 41% of r²SCAN+rVV10's value."}, {"quantity": "that top less the same reaction's on the clean face, each from its own reactants apart, in its own cell and at its own best site, which needn't be the same one", "eV": {"r²SCAN+rVV10": 2.79, "optB88-vdW": 2.4, "rev-vdW-DF2": 2.58}, "agreement": "The slab's 3 methods with dispersion agree on the sign, and span 0.39 eV, or 14% of r²SCAN+rVV10's value."}, {"quantity": "reaction energy with all the products on the surface, from the layer and the gas apart", "eV": {"r²SCAN+rVV10": -2.43, "optB88-vdW": -2.28, "rev-vdW-DF2": -2.01}, "agreement": "The slab's 3 methods with dispersion agree on the sign, and span 0.42 eV, or 17% of r²SCAN+rVV10's value."}], "states": [{"state": "the reaction's top", "energy_eV": -0.41, "lengths_Å": {"Hf137–N139": 3.15, "Hf137–Ru85": 3.49, "N139–Ru76": 2.65}, "height_of_its_Hf_above_the_undisturbed_layer's_highest_heavy_atom_Å": 1.0, "bonded_neighbours_Å": {"Ru76": "9 Ru at 2.56 to 2.73", "Ru85": "N139 2.11, 9 Ru at 2.63 to 2.78", "Hf137": "N148 2.05, N166 2.07, N157 2.08, O101 2.18, Ru89 3.29", "N139": "C140 1.44, C138 1.47, Ru85 2.11"}, "bader_charges_e": {"Ru76": 0.04, "Ru85": 0.08, "Hf137": 2.38, "N139": -1.09}, "work_function_eV": 3.63, "dipole_e_Å": 1.29}, {"state": "the products on the surface", "energy_eV": -2.43, "lengths_Å": {"Hf137–N139": 7.63, "Hf137–Ru85": 7.32, "N139–Ru76": 2.15}, "height_of_its_Hf_above_the_undisturbed_layer's_highest_heavy_atom_Å": 1.8, "bonded_neighbours_Å": {"Ru76": "N139 2.15, 9 Ru at 2.59 to 2.72", "Ru85": "N139 2.16, 9 Ru at 2.59 to 2.71", "Hf137": "N166 2.03, N148 2.05, N157 2.06, O125 2.21, O101 2.22", "N139": "C138 1.46, C140 1.46, Ru76 2.15, Ru85 2.16"}, "bader_charges_e": {"Ru76": 0.14, "Ru85": 0.13, "Hf137": 2.49, "N139": -1.05}, "work_function_eV": 3.54, "dipole_e_Å": 1.37}], "notes_on_the_results": {"doubts": ["The search moved inhibitors by up to 1.9 Å across the face, and the energies include that. No barrier to those moves was calculated, so the layer may block more than this shows."]}}, {"sort": "an attack at the O that anchors the inhibitor, with a ligand going to the face's Ru", "equation": "[C₆H₅O]* + Hf(NMe₂)₄ → NMe₂* + [C₆H₅O]Hf(NMe₂)₃*"}], "rates": {"celsius": [150, 250, 350], "gas_pressure_Pa": 10, "log10_collisions_with_a_site_per_second": [4.1, 4.1, 4.0], "the_whole_molecule": {"vibrations": "estimated", "entropy_of_adsorption_J_per_mol_K_at_250_C_and_1_bar": -215, "desorption": {"log10_prefactor_per_second_at_250_C": 19.1, "arrhenius_activation_energy_eV_at_250_C": {"r²SCAN+rVV10": 1.03, "rev-vdW-DF2": 0.79, "optB88-vdW": 1.09}, "log10_rate_constant_per_second": {"r²SCAN+rVV10": [6.9, 9.2, 10.8], "rev-vdW-DF2": [9.6, 11.4, 12.7], "optB88-vdW": [6.1, 8.6, 10.3], "spread": [3.5, 2.8, 2.4]}}, "log10_share_of_sites_taken_if_it_did_not_react": {"r²SCAN+rVV10": [-2.7, -5.1, -6.7], "rev-vdW-DF2": [-5.5, -7.4, -8.6], "optB88-vdW": [-2.0, -4.5, -6.2], "spread": [3.5, 2.9, 2.4]}}, "reactions": [{"equation": "Hf(NMe₂)₄ → C₈H₂₃HfN₄* + H*, by C–H scission", "note": "By r²SCAN+rVV10 at 150 °C its H could return within a second, so its rate holds only if that H is carried off.", "vibrations": "estimated", "over_its_transition_state_from_the_bound_molecule": {"log10_prefactor_per_second_at_250_C": 12.4, "arrhenius_activation_energy_eV_at_250_C": {"r²SCAN+rVV10": 0.42, "rev-vdW-DF2": 0.42, "optB88-vdW": 0.55}, "log10_rate_constant_per_second": {"r²SCAN+rVV10": [7.5, 8.4, 9.1], "rev-vdW-DF2": [7.5, 8.4, 9.0], "optB88-vdW": [5.9, 7.1, 8.0], "spread": [1.6, 1.3, 1.1]}}, "log10_reverse_rate_constant_per_second": {"r²SCAN+rVV10": [4.2, 6.3, 7.8], "rev-vdW-DF2": [7.4, 8.9, 10.0], "optB88-vdW": [8.3, 9.6, 10.6], "spread": [4.1, 3.3, 2.8]}, "log10_chance_that_a_colliding_molecule_reacts_before_it_leaves": {"r²SCAN+rVV10": [-0.1, -0.9, -1.7], "rev-vdW-DF2": [-2.1, -3.0, -3.6], "optB88-vdW": [-0.4, -1.5, -2.3], "spread": [2.0, 2.1, 1.9]}, "log10_rate_per_site_per_second_if_it_were_the_only_reaction": {"r²SCAN+rVV10": [4.0, 3.2, 2.3], "rev-vdW-DF2": [2.0, 1.0, 0.4], "optB88-vdW": [3.7, 2.6, 1.7], "spread": [2.0, 2.2, 1.9]}}, {"equation": "Hf(NMe₂)₄ → Hf(NMe₂)₃* + NMe₂*", "vibrations": "estimated", "over_its_transition_state_from_the_bound_molecule": {"log10_prefactor_per_second_at_250_C": 8.1, "log10_rate_constant_per_second": {"r²SCAN+rVV10": [0.4, 1.9, 2.9], "rev-vdW-DF2": [-1.9, 0.0, 1.3], "optB88-vdW": [-3.2, -1.0, 0.5], "spread": [3.6, 2.9, 2.4]}}, "log10_rate_per_site_per_second_if_it_were_the_only_reaction": {"r²SCAN+rVV10": [-2.3, -3.2, -3.8], "rev-vdW-DF2": [-7.4, -7.4, -7.3], "optB88-vdW": [-5.2, -5.6, -5.8], "spread": [5.1, 4.2, 3.5]}}, {"equation": "[C₆H₅O]* + Hf(NMe₂)₄ → NMe₂* + [C₆H₅O]Hf(NMe₂)₃*, where the inhibitor's group is in square brackets", "vibrations": "estimated", "over_its_transition_state_from_the_bound_molecule": {"log10_prefactor_per_second_at_250_C": 9.8, "log10_rate_constant_per_second": {"r²SCAN+rVV10": [1.2, 2.8, 3.9], "rev-vdW-DF2": [-0.8, 1.2, 2.6], "optB88-vdW": [-1.5, 0.7, 2.1], "spread": [2.7, 2.1, 1.8]}}, "log10_rate_per_site_per_second_if_it_were_the_only_reaction": {"r²SCAN+rVV10": [-1.6, -2.3, -2.8], "rev-vdW-DF2": [-6.2, -6.1, -6.0], "optB88-vdW": [-3.5, -3.9, -4.1], "spread": [4.6, 3.8, 3.2]}}]}}, "run_times": ["annealing of the layer with the learned potential PET-MAD and D3(BJ), 2 runs (136 to 148 atoms): 455 to 456 s each on 16 vCPUs (AMD EPYC).", "search for the precursor's poses on the layer with the learned potential PET-MAD and D3(BJ), 2 runs (173 to 185 atoms): 1,314 to 1,317 s each on 16 vCPUs (AMD EPYC).", "search for the precursor's reaction in the layer with the learned potential PET-MAD and D3(BJ), 6 runs (173 to 185 atoms): 2,613 to 4,579 s each on 16 vCPUs (AMD EPYC, Intel Xeon).", "r²SCAN+rVV10 relaxation of a molecule in the DFT code, with the learned potential PET-MAD choosing the steps (37 atoms): 101 s on 16 vCPUs (AMD EPYC).", "r²SCAN+rVV10 single point of a molecule in the DFT code, with a search for lower electronic states (37 atoms): 54 s on 16 vCPUs (AMD EPYC).", "r²SCAN+rVV10 relaxation, with the learned potential PET-MAD choosing the steps, 23 runs (136 to 185 atoms): 173 to 2,715 s each on 16 vCPUs (AMD EPYC, Intel Xeon).", "anneals by molecular dynamics, and relaxations with a learned potential, and not DFT, 13 runs (173 to 185 atoms): 137 to 217 s each on one shared H100.", "r²SCAN+rVV10 single point, with a search for lower electronic states, 15 runs (136 to 185 atoms): 1,690 to 8,232 s each on 16 vCPUs (AMD EPYC, Intel Xeon).", "r²SCAN+rVV10 search for a saddle in the DFT code, with the learned potential PET-MAD choosing the steps, 9 runs (173 to 185 atoms): 1,083 to 8,443 s each on 16 vCPUs (Intel Xeon).", "a run of the DFT code that needed more memory (185 atoms): 2,045 s on 16 vCPUs (Intel Xeon).", "r²SCAN+rVV10 single point, with a search for lower electronic states (185 atoms): 1,251 s on 32 vCPUs (AMD EPYC).", "r²SCAN+rVV10 held relaxation, with the learned potential PET-MAD choosing the steps, 2 runs (185 atoms): 1,457 to 1,959 s each on 16 vCPUs (Intel Xeon).", "rev-vdW-DF2 single point, with a search for lower electronic states, 16 runs (136 to 185 atoms): 804 to 3,273 s each on 16 vCPUs (AMD EPYC, Intel Xeon).", "optB88-vdW single point, with a search for lower electronic states, 16 runs (136 to 185 atoms): 939 to 4,344 s each on 16 vCPUs (AMD EPYC, Intel Xeon).", "rev-vdW-DF2 single point of a molecule in the DFT code, with a search for lower electronic states (37 atoms): 31 s on 16 vCPUs (AMD EPYC).", "optB88-vdW single point of a molecule in the DFT code, with a search for lower electronic states (37 atoms): 23 s on 16 vCPUs (AMD EPYC)."]}